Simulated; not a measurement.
{"formula": "Mg8ZnGa2", "space_group": "C2/m", "property": "orbital make-up of the electronic states", "method": {"name": "r²SCAN, with Löwdin's projections of the states", "program": "our DFT code", "known_error": "In our tests on 61 crystals, our DFT code and VASP agreed within 0.05 eV on a centre and 1 point on a share nine times in ten, but another choice of orbitals often changes a share by 10 to 60% of itself, and typically moves a centre by 0.1 eV, or by 0.3 for an early metal's d and 0.7 for a metal's p."}, "notes": ["Our DFT code projects the states on free atoms' orbitals, made orthogonal by Löwdin's method, and our own script averages over energy, so counts and shares are approximate.", "A shell's centre is the mean energy of the middle 80% of its filled states, over all its element's atoms, and its marks are the means around their 10% and 90% points. Its count includes its share of the bonds, so a formally empty shell has one too.", "In our tests against measurement (in arXiv:1505.05245 and arXiv:2007.11150), r²SCAN put the d states of Zn and Cd 1.6 to 3.2 eV too high.", "Energies are from the Fermi level, and states are counted down to −17 eV. A shell may have gaps between its marks, so its centre is a mean and needn't be a level. Weight in a distant band can pull a mark far out, and the centre too.", "Densities of states are of both spins, and are converged to about 5%, except beside narrow peaks and in dips. Those at the Fermi level are averaged over about 0.1 eV, so beside a steep edge they take in its tail."], "caution": "Some of these results are doubtful; see the notes after them.", "structure": {"cell": {"a": 15.764, "b": 4.564, "c": 6.719, "beta": 113.09}, "sites": [["Mg", "4i", 0.0958, 0, 0.4467], ["Mg", "4i", 0.1659, 0, 0.9365], ["Mg", "4i", 0.3101, 0, 0.7235], ["Mg", "4i", 0.4761, 0, 0.2172], ["Zn", "2a", 0, 0, 0], ["Ga", "4i", 0.3207, 0, 0.321]], "relaxed_in": "r²SCAN", "starting_structure": "a calculated one from the Alexandria database"}, "values": {"filled_shells": {"Zn 3d": {"electrons_per_atom": 10.0, "centre_eV": -7.56, "lower_mark_eV": -7.6, "upper_mark_eV": -7.5}, "Ga 4s": {"electrons_per_atom": 1.7, "centre_eV": -6.49, "lower_mark_eV": -8.3, "upper_mark_eV": -2.5}, "Ga 4p": {"electrons_per_atom": 3.9, "centre_eV": -2.52, "lower_mark_eV": -4.8, "upper_mark_eV": -0.6}}, "states_at_the_fermi_level_per_eV_per_atom": 0.32, "mean_states_per_eV_per_atom_in_ranges_from_the_fermi_level": {"−1.5 to 0 eV": 0.34, "−0.3 to 0 eV": 0.33, "0 to 0.3 eV": 0.3, "0 to 1.5 eV": 0.34}, "shares_at_the_fermi_level_percent": {"Ga 4p": 30, "Ga 4s": 2, "the rest": 67}, "states_at_the_fermi_level_per_eV_per_atom_of_its_element": {"Zn 3d": 0.004, "Ga 4s": 0.041, "Ga 4p": 0.53}}, "ground_state": {"method": "r²SCAN", "program": "our DFT code", "energy_above_hull_meV_per_atom": 33, "magnetic_order": "none"}, "notes_on_the_results": {"notes": ["Within 1.5 eV of the Fermi level the density of states, per eV and atom and averaged over about 0.1 eV, is highest (0.40) at +1.40 eV. Within 1.5 eV of the Fermi level it is lowest (0.30) at +0.15 eV.", "The rest of the states lies in shells that aren't named, such as most elements' outer s, or in no orbital, as between the atoms. At the Fermi level it is so large that the named shells are a poor description. Most metals' empty p shells aren't projected on, so their neighbours' counts and shares take in part of that weight."]}, "run_times": {"this_property": ["Our DFT code, r²SCAN single point with density of states (11 atoms, 384 k-points, 2,475-point k-mesh for the density of states): 53 s on 16 vCPUs (AMD EPYC)."]}}